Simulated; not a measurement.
{"formula": "CuAl3Se5", "space_group": "P1", "property": "electronic permittivity and Born charges", "method": {"name": "HSE06 perturbation theory, with the ions held, on the structure from r²SCAN", "program": "dft", "known_error": "In our tests of HSE06 on 19 crystals without moments, the electronic permittivity was typically 2% from the measured one, and at worst 35% too low."}, "notes": ["The indices and the reflectance, at normal incidence, hold well below the gap and above the vibrations, and the polarisability is by Clausius and Mossotti's relation. A single permittivity is a mean over directions, and the single index and the reflectance follow from the mean electronic permittivity. The principal indices are listed lowest first, and the birefringence is their spread.", "Tensors have x along a and y in the plane of a and b, and a Born tensor is that of the atom at its site's listed position, with a row for each direction of the field. An element's sites are numbered in the structure's order.", "The structure's stability wasn't tested in HSE06.", "The remaining notes are on the crystal's structure and ground state.", "r²SCAN puts Cu's and Ag's filled d levels too high, so such a compound's gap is typically 0.6 to 1.1 eV too narrow, and can close."], "values": {"electronic_permittivity": 5.83, "refractive_index": 2.41, "principal_refractive_indices": [2.406, 2.413, 2.424], "birefringence": 0.018, "reflectance_below_the_gap": 0.172, "electronic_polarisability_Å3_per_formula_unit": 31.1, "electronic_permittivity_tensor": [[5.82, 0, -0.01], [0, 5.85, 0.04], [-0.01, 0.04, 5.82]], "born_charges_e": [{"site": "Cu", "mean": 0.82, "tensor": [[0.84, 0.04, 0.02], [0, 0.79, 0.07], [-0.03, 0.09, 0.84]]}, {"site": "Al1", "mean": 2.54, "tensor": [[2.56, 0.23, -0.24], [-0.17, 2.75, -0.3], [0.21, -0.18, 2.3]]}, {"site": "Al2", "mean": 2.53, "tensor": [[2.51, -0.24, 0.4], [0.23, 2.65, -0.07], [-0.38, -0.12, 2.44]]}, {"site": "Al3", "mean": 2.53, "tensor": [[2.49, -0.25, -0.39], [0.16, 2.39, 0.15], [0.32, 0.07, 2.71]]}, {"site": "Se1", "mean": -1.83, "tensor": [[-1.88, -0.15, 0.43], [-0.14, -2.03, -0.16], [0.39, -0.24, -1.58]]}, {"site": "Se2", "mean": -1.6, "tensor": [[-1.68, 0.6, 0.01], [0.53, -1.47, 0.29], [-0.21, 0.19, -1.65]]}, {"site": "Se3", "mean": -1.62, "tensor": [[-1.67, -0.47, 0.44], [-0.53, -1.8, 0.03], [0.38, 0.16, -1.39]]}, {"site": "Se4", "mean": -1.78, "tensor": [[-1.82, 0.34, -0.58], [0.25, -2.1, -0.28], [-0.6, -0.29, -1.42]]}, {"site": "Se5", "mean": -1.6, "tensor": [[-1.36, -0.11, -0.09], [-0.32, -1.19, 0.26], [-0.08, 0.32, -2.26]]}]}, "structure": {"cell": {"a": 5.534, "b": 6.728, "c": 6.799, "alpha": 79.7, "beta": 65.99, "gamma": 65.78}, "sites": [["Cu", "1a", 0, 0, 0], ["Al", "1a", 0.2342, 0.2025, 0.4084], ["Al", "1a", 0.6225, 0.5901, 0.1995], ["Al", "1a", 0.7956, 0.8021, 0.6193], ["Se", "1a", 0.1613, 0.9018, 0.3084], ["Se", "1a", 0.3631, 0.1087, 0.713], ["Se", "1a", 0.5522, 0.3072, 0.0952], ["Se", "1a", 0.7592, 0.4923, 0.5127], ["Se", "1a", 0.97, 0.6861, 0.9027]], "relaxed_in": "r²SCAN", "starting_structure": "a guess, made by putting other elements into another crystal's structure, and relaxing or resizing it with learned potentials"}, "ground_state": {"method": "r²SCAN", "program": "dft", "energy_above_hull_meV_per_atom": 2, "magnetic_order": "none"}, "run_times": {"this_property": ["HSE06 single point (9 atoms, 36 k-points): 13 s on 16 vCPUs (AMD EPYC).", "HSE06 DFPT permittivity and Born charges with their ground state (9 atoms, 36 k-points, further k-points of its own for the field's response): 3.3 min on 16 vCPUs (AMD EPYC).", "Together these used 56 vCPU-minutes."]}}